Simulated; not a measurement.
{"formula": "Hf2Ni7", "space_group": "C2/m", "property": "Bader charges", "method": {"name": "r²SCAN, with Bader's analysis of the density", "program": "our DFT code", "known_error": "In our tests on over 100 crystals, our DFT code's and VASP's mean charges of an element differed by 0.01 e in the median, and by about 0.3 e at most, in perchlorates, where our DFT code's match a calculation with all the electrons."}, "notes": ["Sites are numbered by element in the order of the structure's list, and are given only where an element's atoms differ by 0.05 e or more.", "A Bader charge is not an oxidation state: in a salt it's usually smaller, and in an alloy it also counts how the atoms share the space.", "Our own script averages the atoms' charges, and gives any maximum of the density on a bond between two like atoms of a non-metal or metalloid to those atoms.", "Electrons between the atoms, as in an electride, count as an atom's unless the density has a maximum there.", "The values leave out spin–orbit coupling."], "values": {"mean_charges_e": {"Hf": 1.66, "Ni": -0.48}, "charges_of_unlike_sites_e": {"Ni1": -0.45, "Ni2": -0.43, "Ni3": -0.5}, "mean_basin_volumes_Å3": {"Hf": 12.8, "Ni": 12.3}}, "structure": {"cell": {"a": 4.617, "b": 8.125, "c": 6.21, "beta": 106.15}, "sites": [["Hf", "4i", 0.393, 0, 0.7285], ["Ni", "2a", 0, 0, 0], ["Ni", "4e", 0.25, 0.25, 0], ["Ni", "8j", 0.1286, 0.165, 0.3444]], "relaxed_in": "r²SCAN", "starting_structure": "a calculated one from the Materials Project"}, "ground_state": {"method": "r²SCAN", "program": "our DFT code", "energy_above_hull_meV_per_atom": 16, "magnetic_order": "none"}, "run_times": {"this_property": ["Our DFT code, r²SCAN single point with Bader charges (9 atoms, 756 k-points): 24 s on 16 vCPUs (AMD EPYC)."]}}